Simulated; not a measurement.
{"formula": "DyFeSi", "space_group": "P4/nmm", "property": "optical response and colour of a metal", "method": {"name": "r²SCAN", "program": "our DFT code", "known_error": "In our tests on 21 metals, its reflectance near 633 nm missed the measured one by 4 percentage points in the median, but by 19 to 28 in copper, TiN and AuAl₂, and in an earlier test by 38 in VN."}, "notes": ["The spectrum is that of independent particles, without local fields or spin–orbit coupling. The free electrons' damping isn't calculated, but taken as 0.1 eV. The transitions between bands are smeared by 0.1 eV, and their lifetimes, which would smooth peaks and dips, are left out.", "A reflectance is a flat surface's at normal incidence, and the colour is that of its mirror reflection in daylight. They and ε are means over polarisations. The film is free-standing and has that mean ε, and the sunlight is AM1.5G. The sphere is far smaller than the wavelength, and a value for a range is a mean over photon energy.", "These are the figures of the magnetic order that is given, and can change much with that order. The plasma energy and colour can be far off if the moments are false. Its magnetic order, with its orbitals, has less symmetry than the structure, and so adds to any difference between polarisations. Domains, or warmth, would average that part out. The 4f electrons of Dy are held in the core, so every transition from or to them is missing.", "The lowest plasmon is taken as the first energy at which ε₁ rises through zero with an ε₂ under 2, or under 5 if that zero is sharp. The strongest peak of energy loss can lie far higher. Over 8 eV ε₁ often grazes zero, so the plasmon can be many eV wide, and another zero could have counted. Its energy hasn't been tested against measurement.", "The remaining notes are on the crystal's structure and ground state.", "Dy is calculated as trivalent, with its 4f electrons held in the core, so their moment and levels are left out. Its PAW file is pslibrary's, regenerated with an added f projector that was set by agreement with VASP.", "r²SCAN puts the magnetic metals Cr, Fe and Co too low in energy beside many of their compounds, so one that has been made can seem unstable, most of all where that element is among its competing phases.", "r²SCAN can give a metal moments that are too large, or that the real one lacks, and can choose the wrong order."], "caution": "The crystal's structure or ground state is in some doubt; see the notes after the results.", "structure": {"origin_choice": 2, "cell": {"a": 4.058, "c": 6.561}, "sites": [["Dy", "2c", 0.25, 0.25, 0.3233], ["Fe", "2a", 0.75, 0.25, 0], ["Si", "2c", 0.25, 0.25, 0.8019]], "relaxed_in": "r²SCAN", "starting_structure": "a calculated one from the Materials Project"}, "values": {"unscreened_plasma_energy_of_free_electrons_eV": 2.1, "polarisation_of_plasmon_and_onset": "along c", "lowest_plasmon_eV": 16.2, "interband_onset_eV": null, "reflectance_percent": {"450 nm": 44, "550 nm": 44, "633 nm": 49, "650 nm": 49}, "permittivity_at_633_nm": {"ε1": 0.3, "ε2": 15}, "interband_ε2": {"0.5 eV": 64, "0.75 eV": 38, "1 eV": 27, "1.25 eV": 23, "1.5 eV": 19, "2 eV": 15, "3 eV": 11, "5 eV": 8.3}, "colour_CIELAB": {"L*": 73, "a*": 4, "b*": 3, "C*": 5}, "sunlight_absorbed_by_an_opaque_piece_percent": 48, "daylight_through_a_10_nm_film_percent": 35, "width_of_hyperbolic_range_eV": null, "absorption_of_a_small_sphere_in_water_um2_per_um3": {"400 to 700 nm": 19, "700 to 1350 nm": 6.7}, "mean_interband_ε2_from_800_to_2500_nm": 31}, "ground_state": {"method": "r²SCAN", "program": "our DFT code", "energy_above_hull_meV_per_atom": 49, "magnetic_order_without_4f_moments": "antiferromagnetic"}, "notes_on_the_results": {"notes": ["The free electrons' plasma energy is 2.10 eV (2.1 across c and 2.2 along c). The plasmon is given for light polarised along c, where the crystal conducts best. That polarisation's ε₁ first rises through zero at 0.19 eV, but with an ε₂ of 169 that is too damped to count as a plasmon. The lowest zero that is sharp, or has little loss, is the plasmon at 16.20 eV.", "Up to 8 eV, the mean ε₂ of the transitions between bands has a local peak of 8.7 at 6.9 eV. For light polarised along c, the ε₂ of the transitions between bands is already over 1 at 0.3 eV, the lowest energy that is looked at, so no onset is given. A clear window, in which it stays under 1 just above the plasmon, is looked for only where the plasmon lies under 5 eV.", "At 633 nm, by axis, ε is −0.15 + 15i across c and 1.2 + 15i along c. Depending on the polarisation, the reflectance runs from 46 to 53%, a contrast of 7 points.", "The absorption of a small sphere of it in water has no strong, clear peak between 0.5 and 5 eV, but rises to 45 μm² per μm³ by 5 eV. The sphere's plasmon needs ε₁ near −3.5 and a small ε₂.", "From 1.41 eV to 2.59 eV, ε₁ is negative for one polarisation and positive for another, and that is the widest of several such stretches. But to count as hyperbolic it has to be larger in size than ε₂ in both, and no such range is 0.05 eV wide. Within that stretch it comes nearest at 2.36 eV, where ε is 1.2 + 11i across c and 0.62 + 11i along c.", "The order of its spins splits polarisations that the structure makes alike, so its contrast between polarisations and any hyperbolic range may owe something to that order, and aren't given as values.", "The remaining notes are on the crystal's structure and ground state.", "Learned potentials relaxed some other structures of this formula and put them higher, and DFT didn't calculate them, so one may still be lower.", "In its magnetic order, a distortion strains the crystal by up to 0.7%, which is averaged out in the structure that is given."]}, "run_times": {"this_property": ["Our DFT code, r²SCAN single point with independent-particle optics (12 atoms, 432 k-points, 104 empty bands, spin-polarised): 28 min on 16 vCPUs (AMD EPYC)."]}}